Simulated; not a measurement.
{"property": "cleavage", "host": "Cu", "host_structure": "fcc", "plane": "(1 0 0)", "series": ["The cleavage of fcc Cu", "The cleavage of fcc crystals on (1 0 0)"], "definition": "The work of separation is the energy to part the crystal at a cut, per unit area, and so is the sum of the two new faces' energies. The rigid one moves the two sides apart with no atom relaxed, and the traction is its slope with the opening. The cut is the one with the lowest relaxed work that was found in the plane's own cell, and the lowest work also counts any wider cell that was searched. Griffith's toughness is the stress intensity at which a sharp mode-I crack on this plane releases the lowest work, by anisotropic elasticity in plane strain. It is given as a range over the directions of the crack's front. It leaves out lattice trapping and plastic flow, so a ductile metal's real toughness is far higher. The z axis is the plane's normal, so a slab's upper face is (1 0 0).", "method": "r²SCAN in VASP 6.6.1 (a patched build), on 9 atoms that are 16.1 Å thick, in a cell of 2.53 × 2.53 Å, with about 12.5 Å of vacuum once they're apart. The learned potential PET-MAD ranked 1 cut of the plane's own cell, and searched the lowest for other forms, in 32 relaxations from shakes and bursts of heat. It searched 2 doubled cells and the 2×2 one likewise, for reconstructions and stepped cuts, in 271 more. r²SCAN then relaxed the starts that are listed, and every value and structure here is DFT's. No atom was added or removed, and a reconstruction of a longer period would be missed. Proposed forms in which a layer peels off, or a whole dense plane of a clean face slides onto other sites, were left out, since in a metastable crystal they begin another phase. The slab's middle, with 3 of its atoms, was held as in the crystal. The rest was relaxed on 256 k-points, and the energy is on 648 k-points, with Methfessel–Paxton smearing of 0.3 eV and, where its faces differ, a dipole correction. A relaxation had that only if the slab has a gap and its two vacuum levels differ by over 1 eV. The closed cell has the same points in the plane, and its cut was opened by lengthening its third vector, with fewer points along that as it opens, which can move the curve's tail by up to 3% of the work. All values are from plane waves to 600 eV and the PAW dataset Cu_GW. Stresses were corrected for the basis's Pulay stress. The clean cells were run without spin. PBEsol, RPBE and r²SCAN+rVV10 repeated the key energies, and the traction at r²SCAN's peak, as single points on its structures, strained to their own lattices, but for r²SCAN+rVV10, which is on r²SCAN's. The other functionals had the starting moments of r²SCAN's magnetic states, and tried no others. Bader's charges are from critic2. Neighbours are listed out to 3.08 Å, or to 1.22 times the nearest one's distance if that is more, and gaps are those on the k-mesh. There is no spin–orbit coupling, zero-point motion or temperature.", "known_errors": "The main method missed its check against published measurements, most of them taken from abstracts or at second hand: Griffith's toughness was off by 64% (1.3 MPa√m) at the median of 12 measured planes of metallic crystals, and too low in 9, as plastic flow adds to the real one, and the order was right in 60% of the pairs whose measurements differ by over 30%. The plane of lowest toughness was one that is seen to cleave most readily in 36 of 47 crystals. In a sample of planes, a finer k-mesh or a thicker slab moved the work by under 1%, but by 3% where a face reconstructs deeply. Single points in a second code, our DFT code, on the same structures gave most works within 2%, and all within about 4%. With dispersion a slab still attracts its images: twice the vacuum raised such functionals' works by up to 0.013 J/m², which is 3% of a layered crystal's. A harder search of the wider cells was then added wherever a wider form competes, except in metallic elements, but such a plane may have a still lower one. The traction is that of the cut of the lowest rigid work, and on the learned potential another cut's peak is over 10% lower in 4% of planes.", "rigid_work_of_separation_J_per_m2": {"r2SCAN": 3.52, "PBEsol": 3.68, "RPBE": 2.51, "r2SCAN+rVV10": 4.12}, "relaxed_work_of_separation_J_per_m2": {"r2SCAN": 3.49, "PBEsol": 3.65, "RPBE": 2.49, "r2SCAN+rVV10": 4.08}, "agreement_on_the_lowest_work": "The methods span 1.59 J/m², or 46% of their mean size.", "peak_traction_GPa": {"r2SCAN": 23.6, "PBEsol": 24.9, "RPBE": 18.1, "r2SCAN+rVV10": 25.3}, "agreement_on_the_traction": "The methods span 7.2 GPa, or 31% of their mean size.", "opening_at_the_peak_r2SCAN_ang": 0.6, "Griffith_toughness_r2SCAN_MPa_sqrt_m": [0.73, 0.78], "stiffness_along_the_normal_r2SCAN_GPa": 202, "cut": {"bonds_broken_in_the_cell": "4 Cu–Cu of 2.53 Å", "outermost_atoms": "1 Cu on both faces", "gap_between_its_atomic_planes_ang": 1.79, "bonds_broken_per_nm2": 62.7, "rigid_work_per_broken_bond_r2SCAN_eV": 0.35}, "perfect_crystal_r2SCAN": {"space_group": "Fm-3m (225)", "conventional_cell_to_which_the_indices_refer": {"a_ang": 3.573}, "atoms": [{"element": "Cu", "neighbours_ang": "12 Cu at 2.527", "bader_charge_e": 0.0}]}, "rigid_opening_r2SCAN": {"columns": ["opening_ang", "energy_J_per_m2", "traction_GPa"], "rows": ["0 | 0.0 | -0.04", "0.15 | 0.101 | 12.4", "0.3 | 0.345 | 19.5", "0.45 | 0.665 | 22.8", "0.6 | 1.014 | 23.6", "0.8 | 1.471 | 21.9", "1.05 | 1.976 | 18.3", "1.4 | 2.515 | 12.9", "1.9 | 2.998 | 7.06", "2.6 | 3.326 | 2.86", "3.6 | 3.48 | 0.67", "apart | 3.525 | –"]}, "starts_on_the_coarser_mesh_r2SCAN": [{"start": "the rigid cut", "work_J_per_m2": 3.49, "ended": "as the one given"}, {"start": "a shake of the best", "work_J_per_m2": 3.49}], "relaxed_slab_r2SCAN": {"work_function_eV": 4.55, "outermost_atoms_of_either_face": [{"element": "Cu", "depth_ang": 0.0, "moved_outwards_ang": -0.04, "moved_sideways_ang": 0.0, "neighbours_ang": "4 Cu at 2.488, 4 Cu at 2.527", "bader_charge_e": -0.02}, {"element": "Cu", "depth_ang": 1.73, "moved_outwards_ang": 0.01, "moved_sideways_ang": 0.0, "neighbours_ang": "4 Cu at 2.488, 8 Cu at 2.530", "bader_charge_e": 0.02}], "structure": {"cell_ang": [[2.527, 0.0, 0.0], [0.0, 2.527, 0.0], [0.0, 0.0, 26.8]], "atoms_ang": ["Cu 1.263 1.263 6.293", "Cu 2.527 2.527 8.025", "Cu 3.790 3.790 9.820", "Cu 5.053 5.053 11.610", "Cu 6.317 6.317 13.397", "Cu 7.580 7.580 15.183", "Cu 8.844 8.844 16.973", "Cu 10.107 10.107 18.769", "Cu 11.370 11.370 20.500"]}}, "run_times": ["r²SCAN relaxation of the crystal, in VASP (1 atoms): 227 s on 16 vCPUs (AMD EPYC).", "a search of cuts and their faces on the learned potential PET-MAD (9 atoms): 109 s on 16 vCPUs (AMD EPYC).", "r²SCAN relaxation of a slab, in VASP (9 atoms): 278 s on 16 vCPUs (AMD EPYC).", "r²SCAN relaxation of a slab, from a shake, in VASP (9 atoms): 347 s on 16 vCPUs (AMD EPYC).", "r²SCAN single point of the closed cell, in VASP (9 atoms): 315 s on 16 vCPUs (AMD EPYC).", "r²SCAN single point of a slab, in VASP, 2 runs (9 atoms): 234 to 383 s each on 16 vCPUs (AMD EPYC).", "r²SCAN single point of a partly opened cut, in VASP, 10 runs (9 atoms): 247 to 411 s each on 16 vCPUs (AMD EPYC, Intel Xeon).", "PBEsol relaxation of the crystal, in VASP (1 atoms): 38 s on 16 vCPUs (AMD EPYC).", "PBEsol single point of the closed cell, in VASP (9 atoms): 96 s on 16 vCPUs (AMD EPYC).", "PBEsol single point of a slab, in VASP, 2 runs (9 atoms): 155 to 163 s each on 16 vCPUs (Intel Xeon).", "PBEsol single point of a partly opened cut, in VASP (9 atoms): 176 s on 16 vCPUs (AMD EPYC).", "RPBE relaxation of the crystal, in VASP (1 atoms): 43 s on 16 vCPUs (AMD EPYC).", "RPBE single point of the closed cell, in VASP (9 atoms): 129 s on 16 vCPUs (AMD EPYC).", "RPBE single point of a slab, in VASP, 2 runs (9 atoms): 116 to 177 s each on 16 vCPUs (AMD EPYC).", "RPBE single point of a partly opened cut, in VASP (9 atoms): 197 s on 16 vCPUs (AMD EPYC).", "r²SCAN+rVV10 single point of the closed cell, in VASP (9 atoms): 299 s on 16 vCPUs (AMD EPYC).", "r²SCAN+rVV10 single point of a slab, in VASP, 2 runs (9 atoms): 320 to 337 s each on 16 vCPUs (AMD EPYC).", "r²SCAN+rVV10 single point of a partly opened cut, in VASP (9 atoms): 425 s on 16 vCPUs (AMD EPYC).", "a search of faces in a wider cell on the learned potential PET-MAD, 3 runs (18 to 36 atoms): 164 to 719 s each on 16 vCPUs (AMD EPYC).", "r²SCAN phonons and stiffness of the unstrained crystal, in VASP (32 atoms): 7,975 s on 32 vCPUs (AMD EPYC)."]}